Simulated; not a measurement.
{"formula": "CsLaSiO4", "space_group": "P2_1/m", "property": "band gap", "method": {"name": "HSE06, without phonons or spin–orbit coupling, but for the values that name the coupling", "program": "dft"}, "notes": ["HSE06's band edges were sought on its k-mesh, at points where the ground state's bands lie at or near their edges, and where its own levels pointed to a narrower gap. So a place that symmetry doesn't fix is usually taken from those bands, and is only rough.", "Coordinates of k are in the reciprocal axes of the conventional cell."], "values": {"band_gap_eV": 6.25, "gap_type": "indirect, but nearly direct", "valence_top_at": "near k = (0.21, 0.37, −0.21)", "conduction_bottom_at": "Γ", "least_direct_gap_eV": 6.27, "least_direct_gap_at": "Γ", "band_gap_with_spin_orbit_eV": 6.25}, "structure": {"cell": {"a": 5.922, "b": 5.742, "c": 8.037, "beta": 106.81}, "sites": [["Cs", "2e", 0.2121, 0.25, 0.4328], ["La", "2e", 0.2651, 0.25, 0.9498], ["Si", "2e", 0.7289, 0.25, 0.8425], ["O", "2e", 0.8965, 0.25, 0.7146], ["O", "2e", 0.9054, 0.25, 0.0424], ["O", "4f", 0.4481, 0.5253, 0.1779]], "relaxed_in": "r²SCAN", "starting_structure": "a calculated one from the Alexandria database"}, "ground_state": {"method": "r²SCAN", "program": "dft", "energy_above_hull_meV_per_atom": 26, "band_gap_eV": 5.27, "magnetic_order": "none"}, "notes_on_the_results": {"notes": ["Spin–orbit coupling doesn't change the gap in r²SCAN on this structure, and so is taken not to change HSE06's."], "on_the_method": {"known_error": "In our tests on 19 crystals other than halides to which it gave over 6 eV, HSE06 missed the measured gap, mostly an edge of absorption, by 0.65 eV on average, and was usually too narrow."}}, "run_times": {"this_property": ["HSE06 single point with band energies (14 atoms, 24 k-points, bands at 7 k-points): 27 s on 16 vCPUs (Intel Xeon).", "r²SCAN+SOC single point with band energies (14 atoms, 36 k-points, with a search for the band edges over many further k-points): 11 s on 16 vCPUs (Intel Xeon).", "Together these used 10 vCPU-minutes.", "Of these, the runs added for a study of the band edges with spin–orbit coupling (methods run: r²SCAN+SOC) used 2.9 vCPU-minutes.", "A calculation may also rest on runs that weren't added for it."]}}